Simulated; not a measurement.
{"material": "amorphous SiO₂/largely crystalline HfO₂ with an oxide layer of 75% P and 25% Pr", "family": "dipole layers between amorphous silica and largely crystalline hafnia", "design": {"dopant": "P", "codopant": "Pr", "share": 25}, "added_cations_1e14_per_cm2": {"P": 5.44, "Pr": 1.81}, "method": "Learned potentials made this structure. NEP89 quenched the two films, and PET-MAD relaxed them, and then, with every mass set to 25 u, melted the middle of the stack at 5000 K, held it at 3200 K for 4.5 ps, cooled it to 1400 K in 9 ps and then to 100 K, and relaxed it. r²SCAN in our DFT code at 500 eV (PAW, Γ point, dipole correction) then relaxed it for up to 12 steps, towards 0.12 eV/Å. Atoms tagged 0 stayed where the potentials put them, and those tagged 2 moved as one body. The undoped stacks' and crystalline oxides' values were calculated beforehand in our DFT code, with the same PAW files. A threshold shift is the vacuum step of a blank, which is the same stack with a layer of HfO₂, less this stack's. The learned potential is poor for open 4f shells, so it melted La in place of Pr, and only the DFT relaxation tells the two apart. There Pr is trivalent, with its 4f electrons held in the core, so their levels are left out of the gap. In trials with P alone, no chain of bonds joined the silica to the hafnia in 3 of 16 cells. The shift of such a cell is that of two separate faces with the oxide between them, and not of a bonded gate stack.", "check_against_measurements": "This method missed its check: for six elements, differences between mean shifts were 0.32 V off, where 0.25 was allowed and predicting no change gives 0.44. That supports a large change's direction, and not its size. The other quantities are unchecked. No measured shift was compared for P. No measured shift was compared for Pr.", "limits": "There is no silicon channel, gate metal or fixed charge, and the layer was put at the interface by hand. The potentials have no explicit long-range electrostatics. PET-MAD's energies favour large dipoles more than r²SCAN's do, so it probably exaggerates differences between layers. The slab's free faces can set its gap. The melt's height is fixed by an assumed volume for each oxide, which the added thickness mostly repeats.", "note": "This is one small glass. Its step scatters from glass to glass by 0.6 to 1.2 V, depending on the layer, so only the mean of many is a prediction. A state's shares are as our DFT code divides it among the atoms, and another division would give other shares.", "caution": "Some of these results are doubtful; see the notes after them.", "zero_of_the_shifts": "The blank only adds HfO₂ to HfO₂, which should shift nothing, yet its vacuum step lies 0.26 ± 0.05 V from that of the stack with no layer, for an unknown cause. So the zero of these shifts is unsure by about that much, and those from the blank were mostly more negative than the measured ones.", "threshold_shift_of_all_cells_V": {"mean": -0.481, "standard_error": 0.098, "cells": 127, "mean_from_the_stack_with_no_layer": -0.208}, "r2SCAN": {"vacuum_step_hafnia_less_silica_eV": -0.528, "slab_gap_eV": 4.065, "highest_filled_state_shares": {"Si": 0.0, "O": 0.95, "Hf": 0.05, "P": 0.0, "Pr": 0.0}, "lowest_empty_state_shares": {"Si": 0.0, "O": 0.44, "Hf": 0.55, "P": 0.0, "Pr": 0.0}, "threshold_shift_V": -1.251, "largest_force_left_eV_per_angstrom": 0.07, "dopants": {"P": {"effective_coordination_number": 3.92, "oxygen_bond_angstrom": 1.534, "share_of_its_oxygens_on_Si": 0.26, "share_of_its_oxygens_on_Hf": 0.43}, "Pr": {"effective_coordination_number": 3.75, "oxygen_bond_angstrom": 2.3, "share_of_its_oxygens_on_Si": 0.25, "share_of_its_oxygens_on_Hf": 0.12}}, "Si_O_Si_bridges": 43, "oxygens_on_one_Si": 10, "O_O_bonds": 0}, "structure_from_the_learned_potentials": {"cell_angstrom": [10.5, 10.5, 30.0], "elements": "Si O O Si O O O O O O O O O O Si O O O O Si O Si O Si O O O Si O O Si O Si Si O O O O O Si O O Si Si Si Si Si O O O O O O Si Si O O O Si Si Si Si O O O O O O Si Si O O O O O Hf O O Hf Hf O O O Hf Hf O Hf O Hf O O Hf O O O O O O O O O O Hf Hf O Hf O Hf Hf Hf O O Hf O O O O O O O O Hf O O O O O O Hf O O Hf O Hf Hf O Hf O Hf Hf Hf O O O P O O O O O P Pr P O O O O P O O P O O Pr O O O P O O", "tags": "01100000110010110111111101010010011001101110101111100110110000110000011012222112121222122211122222122121112111112111221112112121122211112221212211111111111111111111111111", "positions_angstrom": [[5.218, 5.362, 7.928], [1.625, 6.315, 11.361], [8.37, 3.624, 9.283], [4.324, 3.213, 6.039], [1.137, 1.319, 5.855], [6.629, 0.207, 6.057], [0.399, 10.289, 8.009], [4.559, 6.758, 7.369], [0.574, 3.942, 17.921], [3.907, 2.345, 11.234], [2.836, 3.386, 5.397], [2.194, 7.564, 6.585], [0.966, 8.342, 9.851], [7.838, 1.337, 8.175], [1.663, 3.515, 9.262], [2.84, 4.488, 9.886], [4.456, 1.588, 6.168], [8.939, 6.009, 9.985], [6.394, 9.381, 13.131], [8.509, 10.296, 10.901], [7.014, 6.435, 11.57], [4.12, 10.058, 9.305], [2.924, 0.584, 9.588], [8.079, 0.75, 16.154], [0.028, 6.51, 5.437], [9.775, 7.53, 11.773], [10.154, 7.907, 7.59], [0.827, 7.687, 11.314], [5.563, 3.87, 5.163], [4.366, 4.037, 7.462], [2.625, 1.432, 10.915], [4.326, 9.26, 6.216], [7.028, 4.199, 5.865], [9.394, 4.826, 9.014], [9.098, 5.313, 12.777], [3.38, 8.829, 8.581], [7.637, 2.713, 6.073], [4.587, 9.748, 10.881], [6.256, 2.271, 9.962], [1.472, 2.885, 6.134], [5.653, 5.401, 9.475], [6.978, 9.914, 10.668], [5.863, 10.198, 11.78], [0.607, 7.782, 6.267], [2.854, 5.26, 11.356], [0.201, 0.11, 6.388], [8.682, 6.276, 11.571], [5.857, 4.03, 11.817], [2.313, 0.543, 12.254], [9.572, 1.174, 16.606], [5.888, 1.241, 12.305], [1.792, 2.91, 7.725], [9.182, 0.542, 6.076], [5.753, 5.521, 11.084], [7.807, 2.164, 9.522], [9.522, 5.233, 7.486], [9.189, 9.389, 9.786], [1.425, 2.359, 10.402], [10.381, 8.952, 8.822], [7.81, 1.194, 6.573], [5.103, 0.162, 6.609], [3.623, 8.076, 7.156], [0.368, 4.415, 9.428], [2.727, 4.354, 12.668], [5.194, 0.178, 8.217], [0.514, 9.245, 5.552], [6.644, 5.122, 7.16], [0.252, 3.848, 5.66], [9.777, 5.136, 5.899], [5.49, 2.519, 11.354], [4.288, 6.081, 11.508], [8.309, 4.967, 5.177], [9.159, 1.052, 19.676], [5.378, 8.524, 23.012], [5.379, 5.804, 22.828], [1.881, 7.059, 24.41], [1.88, 5.805, 22.828], [3.642, 1.496, 20.49], [10.378, 5.203, 19.752], [5.376, 1.804, 24.401], [6.809, 1.525, 20.418], [3.626, 0.51, 24.766], [8.873, 3.625, 19.163], [7.127, 9.641, 23.298], [0.128, 4.396, 23.315], [1.875, 3.279, 23.019], [2.118, 0.195, 20.418], [7.125, 2.951, 24.835], [8.875, 1.804, 24.404], [8.878, 3.282, 23.023], [3.561, 6.973, 14.376], [5.691, 7.584, 17.482], [1.968, 8.836, 19.217], [7.127, 8.205, 24.832], [1.871, 0.555, 22.815], [8.882, 5.81, 22.834], [8.875, 0.557, 22.815], [1.88, 8.526, 23.011], [6.265, 5.736, 17.228], [0.126, 2.95, 24.837], [5.376, 0.553, 22.814], [5.277, 3.823, 19.243], [3.628, 4.394, 23.308], [10.199, 2.008, 18.26], [0.624, 9.531, 21.222], [5.26, 8.163, 20.772], [3.629, 8.207, 24.83], [1.634, 7.684, 20.983], [6.984, 4.736, 18.781], [1.893, 7.552, 17.716], [3.573, 6.944, 20.847], [8.073, 10.125, 14.924], [5.379, 7.057, 24.411], [3.366, 9.47, 13.91], [1.713, 6.077, 19.272], [3.745, 4.237, 21.186], [7.125, 0.509, 24.771], [3.631, 5.762, 24.783], [8.768, 9.972, 12.516], [3.812, 6.985, 17.898], [8.285, 4.362, 15.462], [3.629, 9.642, 23.294], [7.164, 4.012, 21.14], [5.802, 6.44, 19.645], [7.129, 5.762, 24.788], [3.081, 4.32, 17.861], [8.879, 8.528, 23.02], [10.439, 6.728, 20.932], [8.593, 2.609, 20.968], [5.378, 3.278, 23.016], [0.136, 5.763, 24.791], [1.875, 1.804, 24.402], [10.41, 3.8, 21.138], [5.105, 2.647, 20.888], [3.878, 5.395, 19.538], [1.3, 1.198, 18.903], [0.13, 9.644, 23.296], [0.123, 0.509, 24.771], [8.881, 7.06, 24.416], [7.431, 10.306, 19.457], [7.128, 4.396, 23.313], [6.935, 9.308, 21.179], [3.626, 2.951, 24.832], [0.133, 8.206, 24.83], [1.812, 4.326, 17.023], [5.755, 9.016, 18.952], [3.636, 9.426, 21.187], [4.928, 8.545, 15.764], [1.585, 8.669, 12.381], [2.422, 8.528, 16.015], [3.589, 8.323, 15.044], [3.703, 4.632, 14.613], [1.929, 9.906, 13.26], [0.919, 10.265, 14.237], [10.278, 7.576, 17.388], [5.826, 3.844, 15.084], [1.974, 3.425, 15.814], [8.904, 7.654, 18.087], [8.726, 6.213, 18.76], [1.511, 5.755, 16.447], [7.89, 9.308, 13.649], [7.424, 1.985, 15.285], [7.287, 0.242, 17.439], [9.496, 6.085, 14.818], [7.82, 7.802, 17.02], [8.24, 7.888, 13.94], [7.045, 3.269, 17.312], [7.099, 3.438, 15.797], [8.706, 1.376, 10.646], [8.825, 8.76, 19.111]]}, "structure_after_r2SCAN": {"cell_angstrom": [10.5, 10.5, 30.0], "elements": "Si O O Si O O O O O O O O O O Si O O O O Si O Si O Si O O O Si O O Si O Si Si O O O O O Si O O Si Si Si Si Si O O O O O O Si Si O O O Si Si Si Si O O O O O O Si Si O O O O O Hf O O Hf Hf O O O Hf Hf O Hf O Hf O O Hf O O O O O O O O O O Hf Hf O Hf O Hf Hf Hf O O Hf O O O O O O O O Hf O O O O O O Hf O O Hf O Hf Hf O Hf O Hf Hf Hf O O O P O O O O O P Pr P O O O O P O O P O O Pr O O O P O O", "tags": "01100000110010110111111101010010011001101110101111100110110000110000011012222112121222122211122222122121112111112111221112112121122211112221212211111111111111111111111111", "positions_angstrom": [[5.218, 5.362, 7.928], [1.627, 6.475, 11.476], [8.539, 3.535, 9.299], [4.324, 3.213, 6.039], [1.137, 1.319, 5.855], [6.629, 0.207, 6.057], [0.399, 10.289, 8.009], [4.559, 6.758, 7.369], [-0.445, 4.152, 17.604], [3.889, 2.4, 11.084], [2.836, 3.386, 5.397], [2.194, 7.564, 6.585], [0.938, 8.326, 9.849], [7.838, 1.337, 8.175], [1.664, 3.655, 9.222], [2.824, 4.626, 9.881], [4.456, 1.588, 6.168], [8.765, 6.004, 9.885], [6.146, 9.275, 12.985], [8.398, 10.223, 10.869], [6.921, 6.492, 11.542], [4.05, 10.114, 9.254], [2.868, 0.678, 9.435], [7.328, 0.738, 15.957], [0.028, 6.51, 5.437], [9.638, 7.467, 11.702], [10.154, 7.907, 7.59], [0.689, 7.742, 11.334], [5.563, 3.87, 5.163], [4.366, 4.037, 7.462], [2.577, 1.538, 10.763], [4.326, 9.26, 6.216], [7.028, 4.199, 5.865], [9.398, 4.841, 9.007], [8.951, 5.185, 12.602], [3.38, 8.829, 8.581], [7.637, 2.713, 6.073], [4.443, 9.807, 10.826], [6.292, 2.34, 9.948], [1.472, 2.885, 6.134], [5.614, 5.405, 9.473], [6.86, 9.911, 10.57], [5.74, 10.213, 11.684], [0.607, 7.782, 6.267], [2.804, 5.36, 11.382], [0.201, 0.11, 6.388], [8.558, 6.241, 11.477], [5.828, 4.064, 11.788], [2.195, 0.637, 12.047], [8.76, 1.294, 16.435], [5.814, 1.242, 12.231], [1.792, 2.91, 7.725], [9.182, 0.542, 6.076], [5.678, 5.549, 11.085], [7.837, 2.14, 9.539], [9.522, 5.233, 7.486], [9.144, 9.356, 9.759], [1.377, 2.486, 10.316], [10.381, 8.952, 8.822], [7.81, 1.194, 6.573], [5.103, 0.162, 6.609], [3.623, 8.076, 7.156], [0.42, 4.63, 9.405], [2.637, 4.411, 12.649], [5.194, 0.178, 8.217], [0.514, 9.245, 5.552], [6.644, 5.122, 7.16], [0.252, 3.848, 5.66], [9.777, 5.136, 5.899], [5.462, 2.563, 11.314], [4.244, 6.156, 11.509], [8.309, 4.967, 5.177], [8.183, 1.211, 19.469], [4.345, 8.752, 22.727], [4.347, 6.033, 22.542], [0.849, 7.288, 24.124], [0.848, 6.034, 22.542], [2.645, 1.662, 20.277], [9.365, 5.396, 19.469], [4.343, 2.032, 24.116], [5.804, 1.7, 20.121], [2.594, 0.739, 24.48], [7.876, 3.77, 18.904], [6.094, 9.87, 23.013], [-0.904, 4.625, 23.03], [0.843, 3.508, 22.734], [1.117, 0.375, 20.152], [6.092, 3.18, 24.55], [7.842, 2.033, 24.118], [7.845, 3.511, 22.737], [2.827, 7.119, 14.282], [4.754, 7.654, 17.365], [0.976, 9.027, 18.937], [6.094, 8.434, 24.546], [0.839, 0.784, 22.529], [7.849, 6.039, 22.549], [7.842, 0.786, 22.53], [0.847, 8.754, 22.726], [5.18, 5.759, 16.913], [-0.907, 3.179, 24.552], [4.344, 0.782, 22.528], [4.233, 3.949, 18.944], [2.595, 4.622, 23.023], [9.22, 2.199, 18.071], [-0.392, 9.72, 20.934], [4.248, 8.324, 20.545], [2.597, 8.436, 24.545], [0.629, 7.867, 20.72], [5.961, 4.786, 18.472], [0.921, 7.75, 17.455], [2.565, 7.116, 20.543], [7.644, 10.082, 14.819], [4.346, 7.286, 24.125], [2.846, 9.656, 13.861], [0.722, 6.23, 18.994], [2.728, 4.413, 20.904], [6.092, 0.738, 24.485], [2.599, 5.991, 24.497], [8.545, 9.854, 12.487], [2.803, 7.089, 17.619], [7.469, 4.267, 15.257], [2.596, 9.871, 23.009], [6.124, 4.178, 20.849], [4.794, 6.587, 19.333], [6.096, 5.991, 24.503], [2.094, 4.458, 17.49], [7.846, 8.757, 22.735], [9.427, 6.929, 20.626], [7.569, 2.78, 20.716], [4.346, 3.507, 22.731], [-0.897, 5.992, 24.506], [0.842, 2.032, 24.117], [9.396, 4.009, 20.864], [4.099, 2.814, 20.635], [2.852, 5.547, 19.252], [0.354, 1.471, 18.692], [-0.903, 9.873, 23.011], [-0.909, 0.738, 24.486], [7.848, 7.289, 24.131], [6.464, 10.445, 19.226], [6.095, 4.625, 23.028], [5.946, 9.474, 20.932], [2.593, 3.18, 24.546], [-0.9, 8.435, 24.545], [0.791, 4.5, 16.708], [4.748, 9.181, 18.754], [2.624, 9.587, 20.912], [4.11, 8.707, 15.731], [1.077, 8.944, 12.357], [1.558, 8.703, 15.771], [2.832, 8.476, 14.938], [3.051, 4.816, 14.785], [1.538, 10.218, 13.109], [0.541, 10.846, 13.95], [9.282, 7.648, 17.172], [5.037, 3.75, 14.769], [0.898, 3.676, 15.45], [7.898, 7.762, 17.85], [7.682, 6.323, 18.507], [0.532, 5.96, 16.171], [7.606, 9.213, 13.574], [6.603, 1.899, 15.058], [6.46, 0.252, 17.194], [8.951, 5.828, 14.721], [6.801, 7.903, 16.808], [7.998, 7.819, 13.917], [6.099, 3.262, 17.057], [6.271, 3.357, 15.542], [8.665, 1.298, 10.671], [7.837, 8.862, 18.88]]}, "notes_on_the_results": {"known_limit": "Where our DFT code holds a lanthanide's 4f shell in the core, it uses pslibrary's PAW files with an added f projector. That projector was set by agreement with VASP, so a repeat in VASP isn't wholly independent. "}, "run_times": ["melt and quench of 2 cells with the learned potential PET-MAD, 64 runs (170 atoms): 2,153 to 7,219 s each on 4 vCPUs (AMD EPYC, Intel Xeon).", "r²SCAN relaxation in our DFT code, 128 runs (170 atoms): 154 to 1,458 s each on 16 vCPUs (AMD EPYC, Intel Xeon).", "HSE06 single point in our DFT code, 4 runs (170 atoms): 589 to 889 s each on 16 vCPUs (AMD EPYC, Intel Xeon)."]}